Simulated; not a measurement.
{"formula": "C5H5NCl2", "space_group": "P2_1/m", "property": "electric field gradients and quadrupole couplings", "method": {"name": "r²SCAN+rVV10", "program": "dft", "known_error": "In our tests on 74 crystals, 83 quadrupole couplings of various elements lay typically 10% from the measured ones, and within 25% four times in five, though small ones can be far off."}, "notes": ["The gradients are for atoms at rest. Vzz is the tensor's principal value of largest size. A coupling is the size of eQVzz/h, for the isotope's tabulated quadrupole moment Q (Stone, IAEA, INDC(NDS)-0833, 2021). A site's number counts its element's sites in the structure's order.", "Our tests had no ²H, and no ¹⁴N in a molecule. Where water or a CH₃, NH₃ or NH₄ group turns, a measured coupling is an average, and can be far smaller.", "The remaining notes are on the crystal's structure and ground state.", "In a crystal of molecules, the gap in r²SCAN+rVV10 was typically 35 to 45% narrower than by G₀W₀ in our tests."], "caution": "Some of these results are doubtful; see the notes after them.", "structure": {"cell": {"a": 4.457, "b": 7.875, "c": 8.745, "beta": 100.91}, "sites": [["C", "2e", 0.1865, 0.25, 0.1268], ["C", "4f", 0.0599, 0.6007, 0.6959], ["C", "4f", 0.1085, 0.0964, 0.1873], ["H", "2e", 0.7319, 0.25, 0.4486], ["H", "4f", 0.1392, 0.0132, 0.6457], ["H", "4f", 0.1783, 0.5244, 0.147], ["N", "2e", 0.857, 0.25, 0.3566], ["Cl", "2e", 0.3712, 0.25, 0.9707], ["Cl", "2e", 0.5256, 0.25, 0.6239]], "relaxed_in": "r²SCAN+rVV10", "starting_structure": "a measured one from the Crystallography Open Database"}, "values": {"sites": {"C1": {"Vzz_1e21_V_per_m2": -3.85, "asymmetry": 0.03}, "C2": {"Vzz_1e21_V_per_m2": -3.51, "asymmetry": 0.88}, "C3": {"Vzz_1e21_V_per_m2": 2.72, "asymmetry": 0.33}, "H1": {"Vzz_1e21_V_per_m2": 1.95, "asymmetry": 0.19, "isotope": "2H", "quadrupole_coupling_size_MHz": 0.134, "highest_NQR_line_MHz": 0.107}, "H2": {"Vzz_1e21_V_per_m2": 2.59, "asymmetry": 0.07, "isotope": "2H", "quadrupole_coupling_size_MHz": 0.179, "highest_NQR_line_MHz": 0.137}, "H3": {"Vzz_1e21_V_per_m2": 2.86, "asymmetry": 0.06, "isotope": "2H", "quadrupole_coupling_size_MHz": 0.197, "highest_NQR_line_MHz": 0.151}, "N": {"Vzz_1e21_V_per_m2": 2.25, "asymmetry": 0.68, "isotope": "14N", "quadrupole_coupling_size_MHz": 1.11, "highest_NQR_line_MHz": 1.02}, "Cl1": {"Vzz_1e21_V_per_m2": 35.4, "asymmetry": 0.21, "Vzz_axis": "towards a neighbouring C", "isotope": "35Cl", "quadrupole_coupling_size_MHz": 70.0, "highest_NQR_line_MHz": 35.3}, "Cl2": {"Vzz_1e21_V_per_m2": 3.94, "asymmetry": 0.13, "Vzz_axis": "towards a neighbouring H", "isotope": "35Cl", "quadrupole_coupling_size_MHz": 7.78, "highest_NQR_line_MHz": 3.9}}}, "ground_state": {"method": "r²SCAN+rVV10", "program": "dft", "energy_above_hull_meV_per_atom": 236, "magnetic_order": "none"}, "notes_on_the_results": {"notes": ["By Löwdin's projections, Cl1's p orbital along the axis of Vzz holds 1.25 electrons, and the two across it 1.92 each on average; Cl2's p orbital along the axis of Vzz holds 1.83 electrons, and the two across it 1.94 each on average. These counts move charge from anions to cations, so they compare only between sites with like neighbours, and to about 0.03 electron. In our tests such counts followed large changes of a gradient, but not always those of about 10%.", "Where the asymmetry is near 1, Vzz's sign and axis say little."]}, "run_times": {"this_property": ["r²SCAN+rVV10 single point with electric field gradients (26 atoms, 144 k-points): 8 s on 16 vCPUs (AMD EPYC).", "r²SCAN+rVV10 single point (26 atoms, 144 k-points): 12 s on 16 vCPUs (AMD EPYC).", "Together these used 5.3 vCPU-minutes."]}}